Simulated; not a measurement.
{"formula": "CsRb2Sb2Br9", "space_group": "P-3m1", "property": "spin–orbit splittings at the band edges", "method": {"name": "r²SCAN with spin–orbit coupling", "program": "dft", "known_error": "In our tests on 11 semiconductors with no atom heavier than tellurium, r²SCAN's split-off energies were typically 5% under the measured ones (in Carrier and Wei, arXiv:cond-mat/0403409), while its gaps are usually too narrow, and its spin splittings have had only one test against measurement (Sakano et al., arXiv:1205.3005)."}, "notes": ["The bands, and so the gap, were made self-consistent with spin–orbit coupling, with no atom moved.", "The crystal has an inversion, which with time reversal keeps every level twofold, so no band's spins are split.", "The remaining notes are on the crystal's structure and ground state.", "The gap of a halide in r²SCAN+rVV10 is typically 25 to 35% too narrow, by our tests.", "With spin–orbit coupling a gap in r²SCAN+rVV10 is usually too narrow, so it needn't be nearer the real one than the gap without."], "values": {"r²SCAN_gap_without_the_coupling_eV": 1.98, "r²SCAN_gap_with_the_coupling_eV": 1.85, "valence_top_at": "Γ", "conduction_bottom_at": "A", "valence_spin_splitting_meV": 0, "valence_spin_splitting_coefficient_α_eV_Å": 0, "conduction_spin_splitting_meV": 0, "conduction_spin_splitting_coefficient_α_eV_Å": 0}, "structure": {"cell": {"a": 7.782, "c": 9.584}, "sites": [["Cs", "1a", 0, 0, 0], ["Rb", "2d", "1/3", "2/3", 0.333], ["Sb", "2d", "1/3", "2/3", 0.8072], ["Br", "3e", 0.5, 0, 0], ["Br", "6i", 0.1673, 0.8327, 0.6568]], "relaxed_in": "r²SCAN+rVV10", "starting_structure": "a calculated one, made by putting other elements into a structure from the Materials Project or the Crystallography Open Database and relaxing it with the learned potential PET-OMat"}, "ground_state": {"method": "r²SCAN+rVV10", "program": "dft", "energy_above_hull_meV_per_atom": 9, "magnetic_order": "none"}, "notes_on_the_results": {"notes": ["Without the coupling, the conduction edge at Γ has three levels within 676 meV. With it, the second pair of levels there lies 675 meV higher than the first, and the third 891 meV higher. The closest fit to one threefold level has a split-off energy of 436 meV. That doesn't count as a value, since levels so far apart may be unrelated, and fit by chance.", "Without the coupling, the valence edge isn't a threefold level that lies clear of the other bands, so it gets no split-off energy."]}, "run_times": {"this_property": ["r²SCAN single point, 2 runs (14 atoms): 5 s (18 k-points) and 13 s (100 k-points) on 4 vCPUs.", "r²SCAN single point with band energies, 3 runs (14 atoms, 18 k-points): from 20 s (bands at 12 k-points) to 31 s (bands at 44 k-points) on 4 vCPUs (Intel Xeon), summing to 78 s.", "r²SCAN+SOC single point with band energies (14 atoms, 18 k-points, with a search for the band edges over many further k-points): 11 s on 16 vCPUs (Intel Xeon).", "Together these used 9.3 vCPU-minutes."]}}